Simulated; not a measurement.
{"material": "ScRhGe", "space_group": "P-62m (189)", "method": "Plane-wave PAW DFT in our DFT code, on a perfect, fully ordered crystal, which may really be disordered, or stable only at another pressure or temperature. The main method, r²SCAN, relaxed it at 0 K within its space group, and searched its primitive cell for a lower electronic or magnetic state. Its Fermi surface is in r²SCAN, PBEsol, LAK (the meta-GGA of Lebeda, Aschebrock and Kümmel), HSE06 and r²SCAN with spin–orbit coupling, all from that structure and any moments, with no further search. Spin–orbit coupling is left out unless it's named. The interpolated bands were cut into sheets at a row of energies, for a thermal mean at 295 K, and Chambers's formula was summed over the electrons' semiclassical orbits on them, without magnetic breakdown. Except in any section on phonons, the scattering isn't calculated. Every state is assumed to have either the same mean free path λ or the same relaxation time, whose size then cancels from the weak-field Hall coefficient. In PBEsol the sheets are the program's coarser ones, since the run with the usual ones failed. The Hall tensors for assumed scattering in r²SCAN, PBEsol, LAK, HSE06 and r²SCAN with spin–orbit coupling, at 295 and 0 K, and any bands' parts of them, come instead from further runs, in which our own code summed the weak-field limit of Chambers's formula over the sheets' triangles, with no orbits. Those sheets were cut at the usual accuracy.", "definitions": "The Hall tensor R is that of E = (R B) × J, and is negative for electrons. Its mean is a third of its trace. The Hall density is 1/|eR|, from that mean, and counts the carriers only for a single round pocket. ρλ is the resistivity times an equal path, and its mean is that of the mean conductivity. The Hall mobility is the size of the mean R over the mean resistivity, so in an anisotropic metal it mixes directions. It's left out where the anisotropy is extreme, or puts it above the mobility for every choice of axes. The ballistic conductance is per area of the named plane. x lies along a, y in the plane of a and b, and z at right angles to both.", "tests": "Our tests, as shares of a Hall tensor's largest component (or of 0.5e-10 m³/C, if that is more), for assumed scattering: in the main method, finer meshes and sheets moved about 4,000 metals' tensors at 0 K by a median 0.3%, about one in 100 by over 10%, and the worst by 56%. Our own sum over the triangles stands in for the orbits where the usual sheets failed, where ρλ differs over tenfold between directions, or where the tensors at 0 and 295 K lie very far apart. In PBEsol, VASP with BoltzTraP2 repeated 131 cells of up to 8 atoms within a median 2.5% for equal paths and 5% for equal times, though a tenth were over about 20% off, and the worst 73%. The finer settings moved the mean transverse magnetoresistance at 100 T nm by a median 0.3% of itself and up to 20%, where it's over 0.001%. HSE06's k-mesh is twice as coarse as the others', and neither it nor the phonons' meshes were tested.", "lab_check": "Our Hall coefficients missed their lab check, which was fixed beforehand for equal paths. In 15 nonmagnetic compounds at room temperature, two of them silicides and none an aluminide, the main method's differed from the measured ones by a median 59%, with one sign wrong, and 5 of 14 elements' signs were wrong too. For equal times the compounds' differed by 57%, with no sign wrong. With the phonons' own scattering they differed by 39%, with no sign wrong, in the 14 that gave a value. Most of the measurements are of films or were read off figures, and three doubtful ones were left out. Other studies of three of our worst misses, which we looked for only afterwards, differ from those used by up to tenfold and lie nearer to ours, so these figures may overstate our errors up to twofold.", "series": ["Crystals in P-62m with 1+2 Ge, 3 Sc and 3 X in the primitive cell: Hall coefficients"], "doubts": ["Some of these results are doubtful; see the notes after them."], "with_the_phonons'_scattering": "Its phonons weren't calculated, so its stability is unchecked too.", "Hall_coefficient_at_295_K_for_assumed_scattering_1e-10_m3_C": {"r²SCAN": {"equal_mean_free_paths": {"field along a": 8.12, "field along c": -51.5, "mean": -11.7}, "equal_relaxation_times": {"field along a": 4.3, "field along c": 0.257, "mean": 2.95}}, "PBEsol": {"equal_mean_free_paths": {"field along a": 6.26, "field along c": -46.5, "mean": -11.3}, "equal_relaxation_times": {"field along a": 3.51, "field along c": -12.2, "mean": -1.73}}, "LAK": {"equal_mean_free_paths": {"field along a": 8.77, "field along c": -37.1, "mean": -6.52}, "equal_relaxation_times": {"field along a": 4.35, "field along c": 8.24, "mean": 5.65}}, "HSE06": {"equal_mean_free_paths": {"field along a": 10.1, "field along c": 20.9, "mean": 13.7}, "equal_relaxation_times": {"field along a": 3.88, "field along c": 23.7, "mean": 10.5}}, "r²SCAN with spin–orbit coupling": {"equal_mean_free_paths": {"field along a": 8.37, "field along c": -50.2, "mean": -11.1}, "equal_relaxation_times": {"field along a": 4.38, "field along c": 0.962, "mean": 3.24}}}, "its_mean_for_equal_paths": {"sign": "The methods disagree on its sign.", "range_across_methods_1e-10_m3_C": 25.4, "as_percent_of_their_mean_size": 230.0, "equal_times_give_the_opposite_sign_in": ["r²SCAN", "LAK", "r²SCAN with spin–orbit coupling"]}, "from_that_mean": {"PBEsol": {"sign": "as of electrons", "Hall_density_1e22_per_cm3": 0.552, "Hall_density_per_atom": 0.0905, "Hall_mobility_for_each_nm_of_path_cm2_V_s": 6.77}, "HSE06": {"sign": "as of holes", "Hall_density_1e22_per_cm3": 0.456, "Hall_density_per_atom": 0.0748, "Hall_mobility_for_each_nm_of_path_cm2_V_s": 7.24}}, "by_band_in_r²SCAN_for_equal_paths": {"about": "The bands near the Fermi level, upwards in energy, but for those with next to no part. Two that a screw axis sticks together on a face of the zone count as one.", "bands": [{"percent_of_the_conductivity": 0.4, "part_of_the_mean_Hall_coefficient_1e-10_m3_C": 0.484}, {"percent_of_the_conductivity": 23.2, "part_of_the_mean_Hall_coefficient_1e-10_m3_C": -3.72}, {"percent_of_the_conductivity": 27.0, "part_of_the_mean_Hall_coefficient_1e-10_m3_C": -2.84}, {"percent_of_the_conductivity": 24.5, "part_of_the_mean_Hall_coefficient_1e-10_m3_C": -0.536}, {"percent_of_the_conductivity": 24.4, "part_of_the_mean_Hall_coefficient_1e-10_m3_C": -0.135}, {"percent_of_the_conductivity": 0.5, "part_of_the_mean_Hall_coefficient_1e-10_m3_C": -4.99}]}, "magnetoresistance": {"about": "The rise of the resistivity in a field, in % and to no finer than 0.001, for equal paths. It depends only on the field times the path. A mean is over fields and currents along x, y and z. These values have no lab check.", "transverse_mean": {"r²SCAN": {"100 T nm": 2.1, "1000 T nm": 69.0}, "PBEsol": {"100 T nm": 2.9, "1000 T nm": 79.0}, "LAK": {"100 T nm": 1.9, "1000 T nm": 65.0}, "HSE06": {"100 T nm": 1.1, "1000 T nm": 45.0}, "r²SCAN with spin–orbit coupling": {"100 T nm": 2.0, "1000 T nm": 68.0}}, "longitudinal_mean": {"r²SCAN": {"100 T nm": 1.2, "1000 T nm": 30.0}, "PBEsol": {"100 T nm": 1.7, "1000 T nm": 30.0}, "LAK": {"100 T nm": 1.2, "1000 T nm": 32.0}, "HSE06": {"100 T nm": 0.64, "1000 T nm": 17.0}, "r²SCAN with spin–orbit coupling": {"100 T nm": 1.1, "1000 T nm": 29.0}}, "in_r²SCAN_at_100_T_nm": {"field along x": {"current along x": 1.8, "current along y": 4.0, "current along z": 0.34}, "field along y": {"current along x": 4.0, "current along y": 1.7, "current along z": 0.34}, "field along z": {"current along x": 1.9, "current along y": 1.9, "current along z": 0.015}}}, "Fermi_surface": {"r²SCAN": {"rho_lambda_1e-16_ohm_m2": {"along a": 87.9, "along c": 6.94, "mean": 18.0}, "mean_speed_1e5_m_s": 6.08, "ballistic_conductance_1e15_S_m2": {"(0001)": 0.761, "(10-10)": 0.153, "(11-20)": 0.153, "(10-11)": 0.642}}, "PBEsol": {"rho_lambda_1e-16_ohm_m2": {"along a": 66.4, "along c": 6.69, "mean": 16.7}, "mean_speed_1e5_m_s": 5.49, "ballistic_conductance_1e15_S_m2": {"(0001)": 0.793, "(10-10)": 0.181, "(11-20)": 0.182, "(10-11)": 0.677}}, "LAK": {"rho_lambda_1e-16_ohm_m2": {"along a": 104.0, "along c": 6.84, "mean": 18.1}, "mean_speed_1e5_m_s": 6.31, "ballistic_conductance_1e15_S_m2": {"(0001)": 0.77, "(10-10)": 0.141, "(11-20)": 0.142, "(10-11)": 0.645}}, "HSE06": {"rho_lambda_1e-16_ohm_m2": {"along a": 136.0, "along c": 6.95, "mean": 18.9}, "mean_speed_1e5_m_s": 7.73, "ballistic_conductance_1e15_S_m2": {"(0001)": 0.75, "(10-10)": 0.119, "(11-20)": 0.12, "(10-11)": 0.627}}, "r²SCAN with spin–orbit coupling": {"rho_lambda_1e-16_ohm_m2": {"along a": 89.7, "along c": 6.95, "mean": 18.1}, "mean_speed_1e5_m_s": 6.04, "ballistic_conductance_1e15_S_m2": {"(0001)": 0.759, "(10-10)": 0.15, "(11-20)": 0.15, "(10-11)": 0.64}}}, "at_0_K": {"Hall_coefficient_1e-10_m3_C": {"r²SCAN": {"equal_mean_free_paths": {"field along a": 9.54, "field along c": -28.9, "mean": -3.29}, "equal_relaxation_times": {"field along a": 4.69, "field along c": 5.96, "mean": 5.12}}}, "largest_change_of_a_component_with_finer_meshes_and_sheets_in_r²SCAN": {"equal_mean_free_paths": {"1e-10_m3_C": 0.067, "percent_of_the_largest_component": 0.2}, "equal_relaxation_times": {"1e-10_m3_C": 0.042, "percent_of_the_largest_component": 0.7}}}, "copper_calculated_likewise": {"Hall_coefficient_at_295_K_1e-10_m3_C": {"with_the_phonons'_scattering": {"r²SCAN": -0.399, "PBEsol": -0.389, "RPBE": -0.477}, "equal_mean_free_paths": {"r²SCAN": -0.357, "PBEsol": -0.358, "LAK": -0.35, "HSE06": -0.375}, "equal_relaxation_times": {"r²SCAN": -0.452, "PBEsol": -0.453, "LAK": -0.444, "HSE06": -0.472}}, "transverse_magnetoresistance_at_100_T_nm_percent": {"r²SCAN": 0.027, "PBEsol": 0.027, "LAK": 0.027, "HSE06": 0.028}}, "structure_in_r²SCAN": {"conventional_cell": {"lengths_A": [6.667, 6.667, 3.8343], "angles_deg": [90.0, 90.0, 120.0]}, "primitive_vectors_A": [[6.667, 0.0, 0.0], [-3.3335, 5.7738, 0.0], [0.0, 0.0, 3.8343]], "fractional_sites": [["Sc", 0.4197, 0.0, 0.0], ["Sc", 0.0, 0.4197, 0.0], ["Sc", 0.5803, 0.5803, 0.0], ["Rh", 0.7563, 0.0, 0.5], ["Rh", 0.0, 0.7563, 0.5], ["Rh", 0.2437, 0.2437, 0.5], ["Ge", 0.0, 0.0, 0.0], ["Ge", 0.3333, 0.6667, 0.5], ["Ge", 0.6667, 0.3333, 0.5]]}, "notes_on_the_results": {"doubts": ["In HSE06 the program warned of a possible lower state, with a gap or unpaired spins, though true metals can get that warning too. None was searched for.", "The mean Hall coefficient's sign depends on the scattering: r²SCAN's for equal paths is the opposite of that for equal times, and so may be wrong.", "In r²SCAN its ρλ differs 13-fold between directions, so a polycrystal's Hall coefficient can lie far from this mean."]}, "run_times": ["r²SCAN relaxation of the crystal, with a search for lower electronic states, in our DFT code (9 atoms): 109 s on 32 vCPUs (AMD EPYC).", "r²SCAN Fermi sheets at 295 K, with their orbits in a magnetic field, in our DFT code (9 atoms): 192 s on 16 vCPUs (Intel Xeon).", "r²SCAN Fermi sheets at 0 K, with their orbits in a magnetic field, in our DFT code, 2 runs (9 atoms): 17 to 18 s each on 16 vCPUs (AMD EPYC, AMD EPYC 9R45).", "PBEsol Fermi sheets at 295 K, with their orbits in a magnetic field, in our DFT code, in which at least one calculation stopped for want of memory: 52 s on 16 vCPUs (AMD EPYC).", "PBEsol Fermi sheets at 295 K, with their orbits in a magnetic field, in our DFT code (9 atoms): 30 s on 16 vCPUs (AMD EPYC).", "LAK Fermi sheets at 295 K, with their orbits in a magnetic field, in our DFT code (9 atoms): 790 s on 16 vCPUs (Intel Xeon).", "HSE06 Fermi sheets at 295 K, with their orbits in a magnetic field, in our DFT code (9 atoms): 944 s on 16 vCPUs (Intel Xeon).", "r²SCAN with spin–orbit coupling Fermi sheets at 295 K, with their orbits in a magnetic field, in our DFT code (9 atoms): 463 s on 16 vCPUs (AMD EPYC 9755).", "r²SCAN Fermi sheets at 295 K, for the sum over their triangles, in our DFT code (9 atoms): 227 s on 16 vCPUs (Intel Xeon).", "PBEsol Fermi sheets at 295 K, for the sum over their triangles, in our DFT code (9 atoms): 283 s on 16 vCPUs (AMD EPYC).", "LAK Fermi sheets at 295 K, for the sum over their triangles, in our DFT code (9 atoms): 75 s on 16 vCPUs (AMD EPYC).", "HSE06 Fermi sheets at 295 K, for the sum over their triangles, in our DFT code (9 atoms): 715 s on 16 vCPUs (Intel Xeon).", "r²SCAN with spin–orbit coupling Fermi sheets at 295 K, for the sum over their triangles, in our DFT code (9 atoms): 349 s on 16 vCPUs (AMD EPYC).", "r²SCAN Fermi sheets at 0 K, for the sum over their triangles, in our DFT code (9 atoms): 33 s on 16 vCPUs (AMD EPYC)."]}